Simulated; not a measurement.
{"formula": "NdZnTl", "space_group": "P6_3/mmc", "property": "plasma frequency and Fermi velocity", "method": {"name": "r²SCAN", "program": "Our DFT code and BoltzTraP2 26.3.1", "known_error": "In our tests on 28 metals, its plasma frequencies missed the measured ones by 13% in the median and were mostly too high, most of all in the magnets Fe and FeSn, at 1.7 and 2.6 times the measured."}, "notes": ["BoltzTraP2 interpolated the bands from 5220 irreducible k-points. The sums over the Fermi surface are at 300 K, without spin–orbit coupling. The plasma frequency is Drude's, unscreened. All electrons are taken to have one mean free path λ, which isn't calculated. Correlations that make electrons heavier are left out.", "The remaining notes are on the crystal's structure and ground state.", "A real form can lie above another if it is made at high pressure or temperature. DFT can also misrank two forms, as r²SCAN puts rutile above anatase, and hcp Co above bcc.", "Nd is calculated as trivalent, with its 4f electrons held in the core, so their moment and levels are left out. Its PAW file is pslibrary's, regenerated with an added f projector that was set by agreement with VASP.", "The ground state's values with spin–orbit coupling are our DFT code's without it, plus the changes that VASP finds in r²SCAN, since our DFT code can't add it with our PAW files that hold 4f electrons in the core."], "structure": {"cell": {"a": 4.698, "c": 7.753}, "sites": [["Nd", "2a", 0, 0, 0], ["Zn", "2c", "1/3", "2/3", 0.25], ["Tl", "2d", "1/3", "2/3", 0.75]], "relaxed_in": "r²SCAN", "starting_structure": "a calculated one from the Materials Project"}, "values": {"plasma_frequency_eV": 3.12, "rms_fermi_velocity_1e5_m_per_s": 4.49, "resistivity_times_mean_free_path_1e-16_ohm_m2": 28.5, "lowest_plasma_frequency_eV": 1.95, "highest_plasma_frequency_eV": 3.57, "resistivity_times_mean_free_path_along_best_axis_1e-16_ohm_m2": 23.3, "resistivity_times_mean_free_path_along_worst_axis_1e-16_ohm_m2": 51.5}, "ground_state": {"method": "r²SCAN", "program": "our DFT code", "energy_above_hull_meV_per_atom": 43, "magnetic_order_without_4f_moments": "none"}, "notes_on_the_results": {"notes": ["The plasma frequency is 3.57 eV in the ab plane and 1.95 along c, with a root mean square of 3.12. On their own k-mesh, these sums have 0.46 states per eV and atom at the Fermi level.", "The resistivity times λ is 23.3 × 10⁻¹⁶ Ω m² in the ab plane and 51.5 along c, with a harmonic mean of 28.5.", "The remaining notes are on the crystal's structure and ground state.", "The crystal lies 43 meV per atom above another structure of this formula, one from OQMD in space group P6_3mc."]}, "run_times": {"this_property": ["Our DFT code, r²SCAN single point with band energies, 2 runs (6 atoms, 405 k-points): 9 s (bands at 56 k-points) and 19 s (bands at 120 k-points) on 4 vCPUs (AMD EPYC).", "Our DFT code, r²SCAN single point with band energies, 10 runs (6 atoms, 405 k-points): from 9 s (bands at 320 k-points) to 30 s (bands at 1,911 k-points) on 16 vCPUs, summing to 2.6 min.", "BoltzTraP2, band interpolation and Boltzmann transport, 5 runs (6 atoms, 6 bands): from 9 s (56 irreducible k-points) to 38 s (1,911 irreducible k-points) on 4 vCPUs (AMD EPYC), summing to 80 s.", "BoltzTraP2, band interpolation and Boltzmann transport (6 atoms, 6 bands, 5,220 irreducible k-points): 2.6 min on 32 vCPUs (AMD EPYC).", "Together these used 2.2 vCPU-hours."]}}